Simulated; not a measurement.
{"formula": "Ag2AuAsS4", "space_group": "I-4", "property": "relaxed structure and formation energy", "method": {"name": "r²SCAN", "program": "dft", "known_error": "On compounds other than oxides and halides in our tests, it missed measured formation enthalpies by 0.06 eV per atom and volumes by 1.6% on average. Its competing phases and elements may have used any of our builds. Put on one zero, their energies agreed within 0.13 meV per atom in nine of ten, but about one magnetic run in fifty ended in another state."}, "notes": ["A learned potential took the relaxation's first steps, and DFT finished it. No distortion of lower symmetry was looked for, except any that an order of spins or orbitals brings, so the crystal may be unstable against one.", "The values with spin–orbit coupling rest on a further run, with no atom moved. All the others leave it out.", "The hull is built from a list of measured and predicted phases of these elements, in the same method. Most of those were relaxed by a learned potential and then loosely by DFT, which in a few left the potential's cell as it was.", "In our tests the cohesive energies of 22 transition metals missed by 0.4 eV per atom on average, and a compound carries its elements' errors in proportion.", "A label such as Ag1 counts that element's sites, in the structure's order.", "Our list of phases has no other structure of this formula, so none was compared.", "Its two gaps alone don't show whether spin–orbit coupling has inverted the bands.", "r²SCAN puts Cu's and Ag's filled d levels too high, so such a compound's gap is typically 0.6 to 1.1 eV too narrow, and can close."], "caution": "Some of these results are doubtful; see the notes after them.", "structure": {"cell": {"a": 5.722, "c": 11.01}, "sites": [["Ag", "2a", 0, 0, 0], ["Ag", "2c", 0, 0.5, 0.25], ["Au", "2b", 0, 0, 0.5], ["As", "2d", 0, 0.5, 0.75], ["S", "8g", 0.2195, 0.2724, 0.6335]], "relaxed_in": "r²SCAN", "before_relaxation": {"source": "a calculated one from the Alexandria database", "space_group": "I-4", "cell": {"a": 5.758, "c": 11.199}, "sites": [["Ag", "2a", 0, 0, 0], ["Ag", "2c", 0, 0.5, 0.25], ["Au", "2b", 0, 0, 0.5], ["As", "2d", 0, 0.5, 0.75], ["S", "8g", 0.2215, 0.2701, 0.6328]]}}, "values": {"formation_energy_eV_per_atom": -0.059, "energy_above_hull_meV_per_atom": 93, "cohesive_energy_eV_per_atom": 3.04, "band_gap_eV": 0.26, "gap_is_direct": true, "least_direct_gap_eV": 0.26, "density_g_per_cm3": 5.67, "volume_Å3_per_atom": 22.53, "magnetic_order": "none", "formation_energy_with_spin_orbit_eV_per_atom": -0.055, "band_gap_with_spin_orbit_eV": 0.17, "least_direct_gap_with_spin_orbit_eV": 0.17, "dimensions_of_bonding": 3, "is_polar": false, "nearest_neighbours_Å": {"As–S": 2.22, "Au–S": 2.48, "Ag–S": 2.54}, "neighbours": {"Ag1": "4 S at 2.54 Å [AgS₄ tetrahedron]", "Ag2": "4 S at 2.58 Å [AgS₄ tetrahedron, angles 104 to 120°]", "Au": "4 S at 2.48 Å [AuS₄ tetrahedron]", "As": "4 S at 2.22 Å [AsS₄ tetrahedron]", "S": "1 As at 2.22 Å, 1 Au at 2.48 Å and 2 Ag at 2.54 and 2.58 Å"}, "shortest_distances_of_other_pairs_Å": {"Ag–Ag": 3.97, "Ag–Au": 3.97}, "lowest_mixture_of_other_formulas": [{"formula": "Ag3AsS4", "space_group": "Pmn2_1", "share_of_atoms": 0.5, "formation_energy_eV_per_atom": -0.151, "structure_is_from": "the Materials Project"}, {"formula": "AuS", "space_group": "C2/m", "share_of_atoms": 0.25, "formation_energy_eV_per_atom": -0.126, "structure_is_from": "our own calculations"}, {"formula": "AgAsS2", "space_group": "R-3", "share_of_atoms": 0.25, "formation_energy_eV_per_atom": -0.177, "structure_is_from": "the Materials Project"}], "energy_above_that_mixture_meV_per_atom": 93}, "notes_on_the_results": {"notes": ["With a gap as narrow as this crystal's, r²SCAN can put the wrong valley lowest, as it does in Ge.", "Through its 4 S, each Ag shares corners with 4 Ag (Ag–S–Ag 102°), 4 Au and 4 As. Through its 4 S, Au shares corners with 8 Ag and 4 As. Through its 4 S, As shares corners with 8 Ag and 4 Au.", "The formation energy is relative to fcc Ag, fcc Au, black As (not its usual form) and orthorhombic S₈.", "No moments survive from a start with parallel spins.", "The band gap is direct, at Γ."]}, "run_times": {"relaxation_and_ground_state": ["The learned potential PET-MAD, first guess at the structure, which DFT may not use (8 atoms): 19 s on 4 vCPUs (Intel Xeon).", "r²SCAN single point, 6 runs (8 atoms): from 4 s (75 k-points, light settings) to 16 s (4×4×4 k-mesh, spin-polarised) on 4 vCPUs (AMD EPYC), summing to 60 s.", "r²SCAN relaxation (8 atoms, 5×5×5 k-mesh, 5 steps): 14 s on 4 vCPUs (AMD EPYC).", "r²SCAN single point with band energies, 2 runs (8 atoms, 128 k-points): 6 s (bands at 18 k-points) and 12 s (bands at 97 k-points) on 4 vCPUs (AMD EPYC).", "r²SCAN+SOC single point with band energies (8 atoms, 75 k-points, bands at 8 k-points): 21 s on 4 vCPUs (AMD EPYC).", "r²SCAN+SOC single point with band energies (8 atoms, 75 k-points, with a search for the band edges over many further k-points): 16 s on 16 vCPUs (AMD EPYC).", "Together these used 13 vCPU-minutes."]}}